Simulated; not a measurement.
{"property": "how strain changes a point defect's energies", "host": "orthorhombic Si2N2O", "formula": "Si2N2O", "defect": "N on a site of O paired with O on a site of N", "symbol": "N_O–O_N", "method": "Plane-wave PAW DFT, in a supercell of 160 sites with one k-point away from Γ, Gaussian smearing of 0.01 eV and no symmetry, at 0 K and without vibrations, dispersion or spin–orbit coupling. Each charge starts from its own lowest site, structure and spin, which a search of many sites, rebonded shapes and random moves had found in r²SCAN and HSE06, without strain and with an older build. HSE06 relaxed the atoms to 0.005 eV/Å without strain, and to 0.01 at each strain of the series. DD-r²SCAN and r²SCAN each moved the atoms again, without strain. Each method has its own lattice and elastic constants, and its cutoff's middle is 510 eV in HSE06, 570 eV in DD-r²SCAN and 570 eV in r²SCAN. DD-r²SCAN is a dielectric-dependent global hybrid on r²SCAN, whose 31.1% of exact exchange is the inverse of r²SCAN's optical permittivity. Each relaxed cell was searched for lower electronic states, with an open shell's net spin held. A strained one starts from the unstrained structure and magnetic order, so another form may come lower under strain. Dipoles come from the stress less the perfect supercell's, averaged over the defect's own symmetry. Charged formation energies have Kumagai and Oba's correction, with r²SCAN's static permittivity and its slope in the strain. Their dipoles take the band edge's own slope, in place of the program's estimated offset.", "known_error": "Against measurements, and as a share of their mean size, HSE06 missed the volumes of 12 dopants in Si, Ge, GaAs and diamond by 20% on average, the pressure shifts of 16 levels in Si, Ge, GaAs and InP by 19%, and the traceless dipoles of 6 defects in Si and diamond by 26%, with every clear sign right. Most of those levels' shifts are largely the band's own. No other host was checked, and so no oxide or nitride.", "definitions": "Strain and stress are positive in tension. The conventional cell's a lies along x and its b in the plane of x and y, and tensors are listed as xx, yy, zz, yz, xz and xy. The elastic dipole is minus the formation energy's slope in the strain, with the atoms' chemical potentials fixed. The relaxation volume is that energy's slope in the pressure, where 1 Å³ is 6.24 meV/GPa. It's the crystal's change of volume at a fixed number of sites. An atom's listed neighbours are only its nearest, and may leave out bonds that are over about a tenth longer. A charged defect's values depend on where its electrons go, and have the Fermi level tied to the valence band's top unless they name the conduction band. Where a strain splits either edge, dipoles and slopes take its mean, while the series takes the highest valence state and the lowest conduction one. Under biaxial strain the crystal is a film on the named plane with a free face, and under uniaxial stress a bar along the named direction with free sides, both by linear elasticity. The values hold only for the printed form and its copies under the host's symmetry. Any form on an unlike site or along an unlike bond wasn't strained, though it can lie close in energy and have slopes of the other sign.", "notes": ["By the search it can also take the charge -2, at which it wasn't strained.", "All the methods share a supercell and k-point that needn't have the host's symmetry. Where an unpaired electron has nearly equal orbitals to choose from, that can pick one or turn the dipole."], "host_crystal": {"space_group": "Cmc2_1", "a_b_c_Å": {"HSE06": [8.887, 5.506, 4.857], "DD-r²SCAN": [8.832, 5.474, 4.829], "r²SCAN": [8.885, 5.501, 4.856]}, "volume_per_atom_Å3": {"HSE06": 11.88, "DD-r²SCAN": 11.67, "r²SCAN": 11.87}, "bulk_modulus_GPa": {"HSE06": 143, "DD-r²SCAN": 147, "r²SCAN": 134}, "elastic_constants_in_HSE06_GPa": {"C11": 337, "C12": 91, "C13": 59, "C22": 260, "C23": 39, "C33": 337, "C44": 143, "C55": 64, "C66": 80}, "band_gap_eV": {"HSE06": 6.59, "DD-r²SCAN": 8.2, "r²SCAN": 5.63}, "gap_under_pressure_meV_per_GPa": {"HSE06": 57.8, "DD-r²SCAN": 63.2, "r²SCAN": 66.4}, "dipole_to_add_per_unit_charge_for_the_conduction_band_in_HSE06_eV": [11.1, 5.8, 9.1, 0.0, 0.0, 0.0]}, "states": [{"charge": 1, "net_spin_μB": 1, "structure_in_HSE06": {"point_group_within_0.04_Å": "1", "in_words": "One O has 3 Si at 1.77 to 1.79 Å, and lies on a site of N, which in the perfect crystal has 3 neighbours at a mean 1.72 Å. One N has 2 Si at 1.66 to 1.70 Å, and lies on a site of O, which in the perfect crystal has 2 neighbours at a mean 1.62 Å. The largest moments, in μB, are 0.70 on N.", "nearest_atoms_Å": ["N 1.01 0.21 -0.99", "O -1.02 -0.19 0.97", "Si -0.62 -0.03 -0.75", "Si 2.67 -0.03 -0.68", "Si -1.91 1.12 1.78", "Si -0.56 -1.73 1.77"]}, "Bader_charges_and_volumes_in_HSE06": "O -1.71 e and 14.5 Å³; N -1.70 e and 19.7 Å³; the perfect host's N -2.39 e and 17.4 Å³; the perfect host's O -1.69 e and 17.7 Å³; the perfect host's Si +3.24 e and 3.0 Å³", "elastic_dipole_eV": {"HSE06": [0.2, -0.6, -3.5, -0.2, 1.1, 1.9], "DD-r²SCAN": [0.1, -0.9, -3.9, -0.2, 1.2, 2.1], "r²SCAN": [0.0, -1.0, -3.5, -0.3, 1.1, 2.0]}, "relaxation_volume_Å3": {"HSE06": -1.5, "DD-r²SCAN": -1.8, "r²SCAN": -1.8}, "relaxation_volume_with_the_Fermi_level_at_the_conduction_band_Å3": {"HSE06": 7.8, "DD-r²SCAN": 8.3, "r²SCAN": 8.8}, "slopes_of_the_formation_energy": {"meV_per_%_of_biaxial_strain": {"(0 0 1)": {"HSE06": -6, "DD-r²SCAN": -2, "r²SCAN": 1}}, "meV_per_%_of_strain_under_uniaxial_stress": {"[1 0 0]": {"HSE06": -8, "DD-r²SCAN": -9, "r²SCAN": -8}}}}, {"charge": 0, "net_spin_μB": 0, "structure_in_HSE06": {"point_group_within_0.1_Å": "1", "in_words": "One N has 2 Si at 1.59 to 1.63 Å, and lies 0.18 Å from a site of O, which in the perfect crystal has 2 neighbours at a mean 1.62 Å. One O has 2 Si at 1.73 Å and 1 Si at 1.91 Å, and lies on a site of N, which in the perfect crystal has 3 neighbours at a mean 1.72 Å.", "nearest_atoms_Å": ["N 1.02 0.93 0.18", "O -1.03 -0.90 -0.19", "Si -0.50 0.75 0.61", "Si 2.57 0.63 0.57", "Si -1.89 -2.17 0.61", "Si -0.55 -1.03 -1.85"]}, "Bader_charges_and_volumes_in_HSE06": "N -2.32 e and 22.2 Å³; O -1.71 e and 14.4 Å³", "elastic_dipole_eV": {"HSE06": [5.3, -1.9, -3.0, -0.3, 1.0, -1.9], "DD-r²SCAN": [5.5, -2.3, -3.2, -0.4, 1.0, -2.1], "r²SCAN": [5.4, -2.0, -2.8, -0.3, 1.0, -2.0]}, "relaxation_volume_Å3": {"HSE06": -0.5, "DD-r²SCAN": -0.6, "r²SCAN": -0.4}, "slopes_of_the_formation_energy": {"meV_per_%_of_biaxial_strain": {"(0 0 1)": {"HSE06": -42, "DD-r²SCAN": -41, "r²SCAN": -41}}, "meV_per_%_of_strain_under_uniaxial_stress": {"[1 0 0]": {"HSE06": -63, "DD-r²SCAN": -66, "r²SCAN": -63}}}}], "levels": [{"transition": "(+1/0)", "notes": ["These charges' lowest forms are different centres, on unlike sites, along unlike axes or with their parts exchanged. So this level and its shifts hold only if the defect can move from one to the other."], "above_the_valence_band_eV": {"HSE06": 1.1, "DD-r²SCAN": 2.07, "r²SCAN": 0.53}, "growth_of_its_distance_from_the_valence_band_meV_per_GPa": {"HSE06": 6, "DD-r²SCAN": 7, "r²SCAN": 9}, "growth_of_its_distance_from_the_conduction_band_meV_per_GPa": {"HSE06": 52, "DD-r²SCAN": 56, "r²SCAN": 58}}], "agreement_of_the_methods": "Each of the defect's volumes and slopes has 3 methods. Of the 7 that aren't close to zero, they agree on every sign, and their range is a median 12% of the largest size. They agree on the order of the charges' volumes.", "series_in_HSE06": {"hydrostatic_pressure": {"volume_change_%": [-1.5, 0.0, 1.5], "pressure_GPa": [2.08, 0.0, -2.21], "band_gap_eV": [6.716, 6.587, 6.467], "charge_+1": {"change_in_formation_energy_meV": [-24, 0, 15], "the_same_at_the_conduction_band_meV": [105, 0, -105], "mean_distance_from_O_to_its_3_nearest_Si_Å": [1.775, 1.782, 1.791], "mean_distance_from_N_to_its_2_nearest_Si_Å": [1.679, 1.682, 1.686]}, "charge_0": {"change_in_formation_energy_meV": [-8, 0, 5], "mean_distance_from_N_to_its_2_nearest_Si_Å": [1.607, 1.607, 1.608], "mean_distance_from_O_to_its_3_nearest_Si_Å": [1.783, 1.791, 1.801]}, "(+1/0)_between_different_centres_above_the_valence_band_eV": [1.12, 1.104, 1.094]}, "biaxial_strain_on_(0 0 1)": {"strain_%": [-2.0, -1.0, 0.0, 1.0, 2.0], "stress_GPa": [-6.86, -3.59, 0.0, 3.87, 7.85], "volume_change_per_unit_strain": 1.71, "band_gap_eV": [6.892, 6.735, 6.587, 6.447, 6.306], "rise_of_the_valence_top_beyond_its_mean_slope_meV": [-27, -7, 0, -6, -22], "charge_+1": {"change_in_formation_energy_meV": [-23, -3, 0, -16, -47], "the_same_at_the_conduction_band_meV": [282, 145, 0, -156, -328], "mean_distance_from_O_to_its_3_nearest_Si_Å": [1.769, 1.775, 1.782, 1.791, 1.801], "mean_distance_from_N_to_its_2_nearest_Si_Å": [1.671, 1.676, 1.682, 1.69, 1.699]}, "charge_0": {"change_in_formation_energy_meV": [75, 39, 0, -46, -101], "mean_distance_from_N_to_its_2_nearest_Si_Å": [1.604, 1.606, 1.607, 1.61, 1.613], "mean_distance_from_O_to_its_3_nearest_Si_Å": [1.774, 1.782, 1.791, 1.803, 1.819]}, "(+1/0)_between_different_centres_above_the_valence_band_eV": [1.203, 1.146, 1.104, 1.075, 1.05]}, "uniaxial_stress_along_[1 0 0]": {"strain_%": [-1.0, 0.0, 1.0], "stress_GPa": [-2.97, 0.0, 3.0], "volume_change_per_unit_strain": 0.53, "band_gap_eV": [6.659, 6.587, 6.501], "charge_+1": {"change_in_formation_energy_meV": [8, 0, -9], "the_same_at_the_conduction_band_meV": [80, 0, -95], "mean_distance_from_O_to_its_3_nearest_Si_Å": [1.781, 1.782, 1.784], "mean_distance_from_N_to_its_2_nearest_Si_Å": [1.677, 1.682, 1.688]}, "charge_0": {"change_in_formation_energy_meV": [63, 0, -64], "mean_distance_from_N_to_its_2_nearest_Si_Å": [1.605, 1.607, 1.61], "mean_distance_from_O_to_its_3_nearest_Si_Å": [1.789, 1.791, 1.793]}, "(+1/0)_between_different_centres_above_the_valence_band_eV": [1.159, 1.104, 1.05]}}, "run_times": ["HSE06 relaxation and search for lower states of the perfect supercell, in the DFT code (160 atoms): 24 s on one H200.", "HSE06 relaxation and search for lower states, in the DFT code, 2 runs (160 atoms): 24 to 33 s each on one H100.", "HSE06 relaxations and searches for lower states under strain of the perfect supercell, in the DFT code, 3 runs (160 atoms): 44 to 80 s each on one H200.", "HSE06 relaxations and searches for lower states under strain, in the DFT code, 2 runs (160 atoms): 159 to 167 s each on one H100.", "DD-r²SCAN relaxation and search for lower states of the perfect supercell, in the DFT code (160 atoms): 47 s on one H200.", "DD-r²SCAN relaxation and search for lower states, in the DFT code, 2 runs (160 atoms): 39 to 47 s each on one H100.", "r²SCAN relaxation and search for lower states of the perfect supercell, in the DFT code (160 atoms): 101 s on 8 vCPUs (AMD EPYC).", "r²SCAN relaxation and search for lower states, in the DFT code, 2 runs (160 atoms): 120 to 294 s each on 8 vCPUs (AMD EPYC 9755)."]}